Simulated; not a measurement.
{"material": "amorphous Ge₀.₇Si₀.₃O₂ on Ge₇Sn", "family": "amorphous insulators on silicon, germanium and other cubic channels", "design": {"channel": "Ge7Sn", "host": "Ge", "guest": "Si", "share": 0.3, "nitrogen": 0}, "what": "one periodic stack of amorphous Ge₀.₇Si₀.₃O₂ and Ge₇Sn(001), with two interfaces", "formula": "Sn12Ge111O116Si15", "method": "A stack is periodic, with two abrupt interfaces on Ge₇Sn(001), and has no native oxide, interlayer, hydrogen or fixed charge. The insulator has just enough extra anions to take the electrons of the faces' cut bonds. The channel is an unstrained, ordered cell of eight atoms, and not a random alloy. The insulator was melted and quenched between the faces by the learned potential PET-MAD, with every mass set to 25 u, under restraints that keep the channel whole, its back bonds free of anions, the anions apart and the film unpolarised. Then r²SCAN relaxed it for up to about eight steps at one k-point, with the channel's inner planes held, and lined up the two sides by the potentials at their atoms. The insulator's edges are medians over 6 cells of the glass alone, which PET-MAD quenched and r²SCAN relaxed. They are from PBE0 with 1/ε∞ of exact exchange, in one snapshot of PET-MAD's zero-point and 300 K vibrations. The channel's edges are HSE06's at r²SCAN's lattice, with the valence edge raised as spin–orbit coupling raises r²SCAN's. The code is our DFT code, but for the channel's lattice and spin–orbit shift and the glass's ε∞, which are VASP's.", "check_against_measurements": {"summary": "This method failed its check, against internal photoemission from one group on 12 channels and photoemission from seven groups on silicon. Between channels, a change in the insulator's conduction edge over the channel's valence edge was 0.68 eV off (root mean square), where 0.5 was allowed and predicting no change gives 0.70. A change of insulator was 0.69 eV off for electrons, against 0.64, and 0.87 for holes, against 0.92. Without silica, both were about twice as far off as predicting no change. Against internal photoemission, the conduction edges of insulators other than silica lay 0.5 eV too low on silicon, on average, and 0.5 eV too high on germanium. Barriers for holes were 0.7 eV too high on average, and Al₂O₃'s and HfO₂'s on silicon 0.9 to 2.3 eV too high. Nine of the alloy channels weren't compared, SiGe among them. The channel's gap, which the barrier for electrons subtracts, is unchecked, as are the density, the permittivity and the bonds.", "properties": {}}, "caveats": ["The potential feels no long-range field, and it sets where the ions near the interface end up, and so the interface's dipole. Melting eight pairs again in r²SCAN moved their mean barriers by up to 0.7 eV, and the standard errors leave that out.", "A stack has a gap if r²SCAN gives it over 0.3 eV at its one k-point. The others are averaged in, and the mean is unsound if they are the majority.", "By our own rule, a cell is partly crystallised if its cations' strongest Bragg peak is over half a perfect crystal's. Glassy ones have 0.15 to 0.4 of it, and some lie between.", "The hybrid's gaps of these glasses can miss those of real films by about 2 eV either way. Silica's is 9.9 eV against a measured 8.9 (Afanas'ev and Stesmans, 2000)."], "caution": "Some of these results are doubtful; see the notes after them.", "this_stack": {"electron_barrier_ev": 1.645, "hole_barrier_ev": 5.783, "r2scan_gap_at_one_k_point_ev": 0.338}, "mean_of_all_stacks": {"electron_barrier_ev": 2.435, "hole_barrier_ev": 4.993, "percent_with_a_gap": 50.0}, "partly_crystallised": false, "strongest_bragg_peak_of_the_cations": 0.175, "mean_atom_of_the_channel_faces": {"bonds_to_insulator_anions": 2.188, "bonds_to_insulator_cations": 0.0, "bonds_along_the_face": 0.0, "share_with_under_four_bonds": 0.062}, "largest_force_left_ev_angstrom": 0.151, "quench_ps": 13.8, "structure_from_learned_potential": {"lattice_angstrom": [[11.592, 0.0, 0.0], [0.0, 11.592, 0.0], [0.0, 0.0, 35.905]], "sites_fractional": [["Ge", 0.988, 0.0122, 0.396], ["Ge", 0.1934, 0.2132, 0.3998], ["Ge", 0.0473, 0.5147, 0.4047], ["Ge", 0.2173, 0.7452, 0.4017], ["Ge", 0.5383, 0.0038, 0.4087], ["Ge", 0.6831, 0.2449, 0.4347], ["Ge", 0.5277, 0.5058, 0.4168], ["Ge", 0.8048, 0.7971, 0.4136], ["Ge", 0.1232, 0.3704, 0.3591], ["Sn", 0.3759, 0.1151, 0.3696], ["Ge", 0.1127, 0.8775, 0.3592], ["Sn", 0.3842, 0.6243, 0.3705], ["Ge", 0.6344, 0.3639, 0.372], ["Sn", 0.8408, 0.1601, 0.3658], ["Ge", 0.6464, 0.8738, 0.3669], ["Sn", 0.8811, 0.6265, 0.3695], ["Ge", 0.9957, 0.2516, 0.3213], ["Ge", 0.2494, 0.9955, 0.3232], ["Ge", 0.9974, 0.7488, 0.3214], ["Ge", 0.2551, 0.4989, 0.3241], ["Ge", 0.5013, 0.2522, 0.3269], ["Ge", 0.7506, 0.0002, 0.3228], ["Ge", 0.5103, 0.7545, 0.3264], ["Ge", 0.7491, 0.4943, 0.327], ["Ge", 0.125, 0.125, 0.2838], ["Ge", 0.375, 0.375, 0.2838], ["Ge", 0.125, 0.625, 0.2838], ["Ge", 0.375, 0.875, 0.2838], ["Ge", 0.625, 0.125, 0.2838], ["Ge", 0.875, 0.375, 0.2838], ["Ge", 0.625, 0.625, 0.2838], ["Ge", 0.875, 0.875, 0.2838], ["Ge", 0.0041, 0.9959, 0.2448], ["Ge", 0.2459, 0.2541, 0.2448], ["Ge", 0.0041, 0.4959, 0.2448], ["Ge", 0.2459, 0.7541, 0.2448], ["Ge", 0.5041, 0.9959, 0.2448], ["Ge", 0.7459, 0.2541, 0.2448], ["Ge", 0.5041, 0.4959, 0.2448], ["Ge", 0.7459, 0.7541, 0.2448], ["Ge", 0.125, 0.375, 0.2031], ["Sn", 0.375, 0.125, 0.2031], ["Ge", 0.125, 0.875, 0.2031], ["Sn", 0.375, 0.625, 0.2031], ["Ge", 0.625, 0.375, 0.2031], ["Sn", 0.875, 0.125, 0.2031], ["Ge", 0.625, 0.875, 0.2031], ["Sn", 0.875, 0.625, 0.2031], ["Ge", 0.0041, 0.2541, 0.1614], ["Ge", 0.2459, 0.9959, 0.1614], ["Ge", 0.0041, 0.7541, 0.1614], ["Ge", 0.2459, 0.4959, 0.1614], ["Ge", 0.5041, 0.2541, 0.1614], ["Ge", 0.7459, 0.9959, 0.1614], ["Ge", 0.5041, 0.7541, 0.1614], ["Ge", 0.7459, 0.4959, 0.1614], ["Ge", 0.125, 0.125, 0.1224], ["Ge", 0.375, 0.375, 0.1224], ["Ge", 0.125, 0.625, 0.1224], ["Ge", 0.375, 0.875, 0.1224], ["Ge", 0.625, 0.125, 0.1224], ["Ge", 0.875, 0.375, 0.1224], ["Ge", 0.625, 0.625, 0.1224], ["Ge", 0.875, 0.875, 0.1224], ["Ge", 0.006, 0.9992, 0.0814], ["Ge", 0.2486, 0.255, 0.0841], ["Ge", 0.0036, 0.4968, 0.0825], ["Ge", 0.2483, 0.7607, 0.0808], ["Ge", 0.5052, 0.9959, 0.0839], ["Ge", 0.7535, 0.2512, 0.0813], ["Ge", 0.5075, 0.4933, 0.0875], ["Ge", 0.7519, 0.7516, 0.0824], ["Ge", 0.142, 0.3895, 0.0435], ["Sn", 0.378, 0.1244, 0.0427], ["Ge", 0.1403, 0.894, 0.0381], ["Sn", 0.4011, 0.6328, 0.044], ["Ge", 0.6264, 0.3812, 0.0461], ["Sn", 0.9002, 0.1458, 0.0364], ["Ge", 0.6396, 0.8922, 0.0436], ["Sn", 0.8883, 0.6319, 0.0381], ["Ge", 0.056, 0.2657, 0.9962], ["Ge", 0.2429, 0.0448, 0.9883], ["Ge", 0.008, 0.7772, 0.9962], ["Ge", 0.2885, 0.4905, 0.0035], ["Ge", 0.4918, 0.2822, 0.0049], ["Ge", 0.7927, 0.9815, 0.0017], ["Ge", 0.5454, 0.785, 0.9919], ["Ge", 0.7008, 0.5418, 0.0092], ["O", 0.161, 0.1723, 0.4928], ["O", 0.7729, 0.3637, 0.7603], ["O", 0.0706, 0.2173, 0.5624], ["O", 0.4116, 0.1972, 0.9063], ["Ge", 0.3539, 0.0636, 0.7314], ["O", 0.138, 0.6276, 0.4223], ["O", 0.4594, 0.5231, 0.8499], ["O", 0.382, 0.1948, 0.4799], ["Ge", 0.0424, 0.1364, 0.5211], ["O", 0.1204, 0.6492, 0.6888], ["O", 0.361, 0.705, 0.7184], ["O", 0.7034, 0.8631, 0.8054], ["O", 0.4852, 0.9295, 0.8157], ["Ge", 0.1561, 0.2523, 0.7118], ["O", 0.7402, 0.2202, 0.559], ["Si", 0.5697, 0.8281, 0.8013], ["Ge", 0.8366, 0.8455, 0.6865], ["O", 0.3654, 0.3829, 0.6576], ["O", 0.5362, 0.8096, 0.7576], ["O", 0.6955, 0.8897, 0.698], ["O", 0.2319, 0.7625, 0.9141], ["Ge", 0.67, 0.1539, 0.8249], ["O", 0.6726, 0.2347, 0.4843], ["O", 0.6143, 0.3175, 0.8832], ["O", 0.6133, 0.0924, 0.6585], ["O", 0.0178, 0.7272, 0.8742], ["O", 0.3963, 0.6116, 0.7847], ["O", 0.7675, 0.2661, 0.8343], ["O", 0.7187, 0.5008, 0.9625], ["Ge", 0.3808, 0.4926, 0.5294], ["O", 0.0811, 0.0872, 0.8131], ["O", 0.8585, 0.6521, 0.5759], ["Si", 0.7154, 0.6144, 0.4721], ["O", 0.911, 0.1803, 0.7705], ["O", 0.3907, 0.0474, 0.9689], ["O", 0.9349, 0.8733, 0.5766], ["O", 0.2962, 0.7497, 0.6438], ["O", 0.6227, 0.8021, 0.9504], ["O", 0.1513, 0.8653, 0.82], ["O", 0.227, 0.5408, 0.7486], ["O", 0.2316, 0.3219, 0.4327], ["O", 0.0945, 0.1069, 0.4182], ["O", 0.1663, 0.1749, 0.9779], ["O", 0.5192, 0.4678, 0.5324], ["Ge", 0.7779, 0.9115, 0.8447], ["Ge", 0.3614, 0.8813, 0.469], ["O", 0.0104, 0.3559, 0.9602], ["O", 0.4202, 0.5436, 0.6022], ["O", 0.3091, 0.9882, 0.4984], ["O", 0.2568, 0.5715, 0.9621], ["O", 0.9206, 0.9036, 0.8318], ["O", 0.1464, 0.3925, 0.6955], ["O", 0.5859, 0.496, 0.7894], ["Ge", 0.6819, 0.2215, 0.6738], ["O", 0.6542, 0.0968, 0.4235], ["Ge", 0.0387, 0.0346, 0.6947], ["Si", 0.8791, 0.4049, 0.4592], ["Ge", 0.504, 0.5473, 0.8953], ["O", 0.8272, 0.4179, 0.9035], ["O", 0.7769, 0.6133, 0.7656], ["O", 0.2545, 0.8463, 0.437], ["Ge", 0.1164, 0.5258, 0.7166], ["Ge", 0.392, 0.8433, 0.6212], ["O", 0.9004, 0.1403, 0.5063], ["O", 0.164, 0.7874, 0.5479], ["O", 0.2771, 0.3626, 0.5807], ["O", 0.44, 0.4894, 0.723], ["O", 0.5203, 0.1451, 0.8335], ["O", 0.1741, 0.9523, 0.9558], ["O", 0.9032, 0.7765, 0.7239], ["Ge", 0.0431, 0.3851, 0.9105], ["O", 0.9964, 0.6941, 0.7946], ["O", 0.5674, 0.6351, 0.0073], ["O", 0.7766, 0.194, 0.7106], ["O", 0.6391, 0.604, 0.5882], ["O", 0.5733, 0.3083, 0.6935], ["Ge", 0.6793, 0.919, 0.9252], ["Ge", 0.1683, 0.67, 0.6434], ["O", 0.1853, 0.5311, 0.6257], ["Ge", 0.2135, 0.2246, 0.5789], ["O", 0.3481, 0.9849, 0.63], ["O", 0.0069, 0.441, 0.4461], ["O", 0.7265, 0.6043, 0.5174], ["O", 0.2875, 0.5984, 0.5454], ["O", 0.5313, 0.8482, 0.6415], ["O", 0.4691, 0.3863, 0.4424], ["O", 0.066, 0.9887, 0.5242], ["O", 0.3043, 0.1461, 0.5494], ["O", 0.0443, 0.1843, 0.6873], ["O", 0.0543, 0.0212, 0.7433], ["O", 0.5786, 0.3785, 0.6024], ["O", 0.7385, 0.0525, 0.8525], ["Si", 0.7662, 0.5352, 0.922], ["O", 0.2901, 0.4191, 0.499], ["Si", 0.2885, 0.1237, 0.5048], ["Ge", 0.7354, 0.484, 0.7865], ["Ge", 0.3074, 0.7476, 0.5419], ["O", 0.1381, 0.9904, 0.8785], ["O", 0.8542, 0.6407, 0.9202], ["Ge", 0.0766, 0.9007, 0.5624], ["O", 0.7613, 0.7411, 0.458], ["O", 0.3927, 0.7674, 0.9823], ["O", 0.9811, 0.5343, 0.7372], ["O", 0.7785, 0.4905, 0.8334], ["O", 0.5687, 0.2559, 0.9625], ["O", 0.7619, 0.2749, 0.6362], ["Ge", 0.5844, 0.9526, 0.6724], ["Si", 0.7869, 0.2249, 0.7549], ["O", 0.4029, 0.8087, 0.5745], ["O", 0.9087, 0.9073, 0.4248], ["O", 0.8255, 0.767, 0.6449], ["O", 0.7885, 0.4444, 0.5718], ["Ge", 0.7174, 0.3275, 0.5921], ["O", 0.3754, 0.3718, 0.9904], ["Si", 0.3578, 0.5834, 0.7427], ["O", 0.2958, 0.9292, 0.7473], ["O", 0.2183, 0.1699, 0.6246], ["Ge", 0.329, 0.6908, 0.9433], ["O", 0.5876, 0.5916, 0.4538], ["O", 0.7694, 0.002, 0.9535], ["Si", 0.1696, 0.9992, 0.834], ["O", 0.4584, 0.9625, 0.7047], ["O", 0.4495, 0.4362, 0.9225], ["Si", 0.0406, 0.1305, 0.7724], ["O", 0.4298, 0.1116, 0.7697], ["O", 0.3781, 0.7642, 0.4993], ["Si", 0.2158, 0.0303, 0.6314], ["Ge", 0.7412, 0.379, 0.8647], ["Ge", 0.3455, 0.3325, 0.4635], ["O", 0.5693, 0.529, 0.6558], ["Ge", 0.49, 0.428, 0.6818], ["Ge", 0.4362, 0.0566, 0.9222], ["Ge", 0.5137, 0.3008, 0.9191], ["O", 0.1299, 0.2338, 0.7596], ["O", 0.5788, 0.0234, 0.9126], ["O", 0.7948, 0.515, 0.4526], ["O", 0.7436, 0.8476, 0.8876], ["O", 0.8731, 0.8516, 0.0009], ["O", 0.655, 0.5571, 0.895], ["O", 0.449, 0.6712, 0.9148], ["Si", 0.7504, 0.5762, 0.5614], ["O", 0.0586, 0.7383, 0.6197], ["O", 0.3611, 0.9508, 0.8983], ["Ge", 0.0217, 0.7921, 0.8304], ["O", 0.1428, 0.9759, 0.5981], ["O", 0.0268, 0.7491, 0.9483], ["O", 0.8726, 0.3708, 0.5031], ["Ge", 0.2202, 0.9135, 0.9113], ["O", 0.055, 0.54, 0.9148], ["Ge", 0.4094, 0.8361, 0.7338], ["Ge", 0.9158, 0.6603, 0.7549], ["Ge", 0.31, 0.4529, 0.6183], ["O", 0.9166, 0.9704, 0.6767], ["Si", 0.4309, 0.0585, 0.8124], ["Si", 0.5026, 0.5834, 0.8119], ["Si", 0.5557, 0.5162, 0.6101], ["Ge", 0.793, 0.2449, 0.5138], ["O", 0.4913, 0.9219, 0.4484], ["O", 0.6874, 0.1499, 0.7764], ["O", 0.2912, 0.1736, 0.7061], ["O", 0.2996, 0.0499, 0.8273], ["O", 0.8335, 0.2943, 0.4344], ["O", 0.1633, 0.9877, 0.6714], ["Ge", 0.9143, 0.7541, 0.6056], ["O", 0.5552, 0.7082, 0.8237], ["Si", 0.9928, 0.6636, 0.9138]]}, "structure_after_r2scan": {"lattice_angstrom": [[11.592, 0.0, 0.0], [0.0, 11.592, 0.0], [0.0, 0.0, 35.905]], "sites_fractional": [["Ge", 0.9729, 0.007, 0.3955], ["Ge", 0.1821, 0.2062, 0.3991], ["Ge", 0.036, 0.5061, 0.4024], ["Ge", 0.206, 0.738, 0.4], ["Ge", 0.5338, 0.9971, 0.4058], ["Ge", 0.6516, 0.2331, 0.437], ["Ge", 0.5245, 0.4898, 0.411], ["Ge", 0.7892, 0.7887, 0.4105], ["Ge", 0.1188, 0.3652, 0.3583], ["Sn", 0.3716, 0.1162, 0.3705], ["Ge", 0.1044, 0.8758, 0.358], ["Sn", 0.3808, 0.6231, 0.3687], ["Ge", 0.6424, 0.3494, 0.3675], ["Sn", 0.8307, 0.1656, 0.3656], ["Ge", 0.6401, 0.8726, 0.3642], ["Sn", 0.8733, 0.6208, 0.3685], ["Ge", 0.9912, 0.2476, 0.3206], ["Ge", 0.2469, 0.9934, 0.3232], ["Ge", 0.9926, 0.7441, 0.3208], ["Ge", 0.2517, 0.4947, 0.3235], ["Ge", 0.4987, 0.2498, 0.3255], ["Ge", 0.7498, 0.0003, 0.3222], ["Ge", 0.5076, 0.7526, 0.3244], ["Ge", 0.7428, 0.491, 0.3244], ["Ge", 0.125, 0.125, 0.2838], ["Ge", 0.375, 0.375, 0.2838], ["Ge", 0.125, 0.625, 0.2838], ["Ge", 0.375, 0.875, 0.2838], ["Ge", 0.625, 0.125, 0.2838], ["Ge", 0.875, 0.375, 0.2838], ["Ge", 0.625, 0.625, 0.2838], ["Ge", 0.875, 0.875, 0.2838], ["Ge", 0.0041, 0.9959, 0.2448], ["Ge", 0.2459, 0.2541, 0.2448], ["Ge", 0.0041, 0.4959, 0.2448], ["Ge", 0.2459, 0.7541, 0.2448], ["Ge", 0.5041, 0.9959, 0.2448], ["Ge", 0.7459, 0.2541, 0.2448], ["Ge", 0.5041, 0.4959, 0.2448], ["Ge", 0.7459, 0.7541, 0.2448], ["Ge", 0.125, 0.375, 0.2031], ["Sn", 0.375, 0.125, 0.2031], ["Ge", 0.125, 0.875, 0.2031], ["Sn", 0.375, 0.625, 0.2031], ["Ge", 0.625, 0.375, 0.2031], ["Sn", 0.875, 0.125, 0.2031], ["Ge", 0.625, 0.875, 0.2031], ["Sn", 0.875, 0.625, 0.2031], ["Ge", 0.0041, 0.2541, 0.1614], ["Ge", 0.2459, 0.9959, 0.1614], ["Ge", 0.0041, 0.7541, 0.1614], ["Ge", 0.2459, 0.4959, 0.1614], ["Ge", 0.5041, 0.2541, 0.1614], ["Ge", 0.7459, 0.9959, 0.1614], ["Ge", 0.5041, 0.7541, 0.1614], ["Ge", 0.7459, 0.4959, 0.1614], ["Ge", 0.125, 0.125, 0.1224], ["Ge", 0.375, 0.375, 0.1224], ["Ge", 0.125, 0.625, 0.1224], ["Ge", 0.375, 0.875, 0.1224], ["Ge", 0.625, 0.125, 0.1224], ["Ge", 0.875, 0.375, 0.1224], ["Ge", 0.625, 0.625, 0.1224], ["Ge", 0.875, 0.875, 0.1224], ["Ge", 0.0043, 0.9964, 0.0813], ["Ge", 0.2478, 0.2552, 0.084], ["Ge", 0.9994, 0.4988, 0.0818], ["Ge", 0.2432, 0.7648, 0.0806], ["Ge", 0.5006, 1.0, 0.0841], ["Ge", 0.7505, 0.2523, 0.0822], ["Ge", 0.5066, 0.4927, 0.0878], ["Ge", 0.7484, 0.7509, 0.0825], ["Ge", 0.1317, 0.3823, 0.0434], ["Sn", 0.3655, 0.1172, 0.0413], ["Ge", 0.127, 0.8857, 0.0353], ["Sn", 0.3867, 0.6237, 0.0459], ["Ge", 0.6186, 0.3745, 0.0458], ["Sn", 0.8881, 0.1372, 0.0373], ["Ge", 0.6277, 0.8846, 0.0443], ["Sn", 0.8732, 0.6259, 0.0361], ["Ge", 0.0441, 0.2531, 0.998], ["Ge", 0.2263, 0.0294, 0.9897], ["Ge", 0.9829, 0.7758, 0.994], ["Ge", 0.2773, 0.4836, 0.0038], ["Ge", 0.479, 0.2757, 0.0064], ["Ge", 0.7736, 0.978, 0.0024], ["Ge", 0.5308, 0.7789, 0.9925], ["Ge", 0.684, 0.5347, 0.0079], ["O", 0.1521, 0.1597, 0.4922], ["O", 0.752, 0.3419, 0.7553], ["O", 0.0531, 0.193, 0.561], ["O", 0.3926, 0.1849, 0.9071], ["Ge", 0.3327, 0.0347, 0.7282], ["O", 0.1302, 0.6175, 0.4197], ["O", 0.4335, 0.5094, 0.848], ["O", 0.3712, 0.2037, 0.4826], ["Ge", 0.0306, 0.1201, 0.5179], ["O", 0.102, 0.6282, 0.6844], ["O", 0.366, 0.6796, 0.7128], ["O", 0.6613, 0.8722, 0.811], ["O", 0.4344, 0.8925, 0.8137], ["Ge", 0.1339, 0.2274, 0.7104], ["O", 0.7515, 0.2058, 0.5582], ["Si", 0.5416, 0.8105, 0.8022], ["Ge", 0.8187, 0.8176, 0.6847], ["O", 0.3583, 0.3513, 0.6544], ["O", 0.5243, 0.793, 0.7573], ["O", 0.6744, 0.8545, 0.6934], ["O", 0.2176, 0.7533, 0.9141], ["Ge", 0.6408, 0.1361, 0.8214], ["O", 0.6572, 0.2131, 0.4874], ["O", 0.5955, 0.2947, 0.8847], ["O", 0.6079, 0.0666, 0.6539], ["O", 0.9973, 0.7073, 0.8732], ["O", 0.3889, 0.5904, 0.7801], ["O", 0.7081, 0.2698, 0.8266], ["O", 0.6879, 0.4964, 0.96], ["Ge", 0.3817, 0.4962, 0.5237], ["O", 0.0483, 0.0624, 0.8116], ["O", 0.838, 0.6493, 0.57], ["Si", 0.6992, 0.6005, 0.4684], ["O", 0.8866, 0.16, 0.7692], ["O", 0.3731, 0.0219, 0.9673], ["O", 0.9294, 0.8625, 0.579], ["O", 0.2818, 0.7269, 0.6391], ["O", 0.6093, 0.7925, 0.9508], ["O", 0.1214, 0.8433, 0.8167], ["O", 0.2205, 0.5249, 0.7425], ["O", 0.2046, 0.3089, 0.4353], ["O", 0.0845, 0.0981, 0.4167], ["O", 0.1552, 0.1645, 0.9795], ["O", 0.5139, 0.4524, 0.5304], ["Ge", 0.7573, 0.91, 0.8467], ["Ge", 0.3541, 0.8734, 0.4647], ["O", 0.9939, 0.3442, 0.9623], ["O", 0.4095, 0.5152, 0.6], ["O", 0.3104, 0.986, 0.4934], ["O", 0.2452, 0.5621, 0.9617], ["O", 0.8876, 0.8733, 0.8271], ["O", 0.1313, 0.368, 0.6945], ["O", 0.5717, 0.4689, 0.7909], ["Ge", 0.673, 0.1965, 0.6702], ["O", 0.6521, 0.0793, 0.4232], ["Ge", 0.0107, 0.0138, 0.6926], ["Si", 0.8627, 0.3921, 0.4561], ["Ge", 0.4805, 0.5333, 0.8935], ["O", 0.8028, 0.4021, 0.9025], ["O", 0.7602, 0.5826, 0.7624], ["O", 0.2383, 0.8376, 0.4365], ["Ge", 0.1043, 0.5062, 0.7131], ["Ge", 0.3715, 0.8309, 0.6187], ["O", 0.8935, 0.1298, 0.5003], ["O", 0.1461, 0.77, 0.5399], ["O", 0.257, 0.3372, 0.5791], ["O", 0.4326, 0.4617, 0.7195], ["O", 0.4949, 0.1068, 0.8312], ["O", 0.1478, 0.95, 0.9539], ["O", 0.883, 0.7522, 0.7231], ["Ge", 0.021, 0.3672, 0.9128], ["O", 0.9744, 0.6675, 0.7938], ["O", 0.5532, 0.6293, 0.0071], ["O", 0.7618, 0.1666, 0.7082], ["O", 0.6242, 0.5857, 0.5854], ["O", 0.5616, 0.2786, 0.6899], ["Ge", 0.6571, 0.9169, 0.9277], ["Ge", 0.1566, 0.6439, 0.6393], ["O", 0.1795, 0.5016, 0.6268], ["Ge", 0.1952, 0.2001, 0.5775], ["O", 0.3289, 0.9665, 0.6354], ["O", 0.9903, 0.4277, 0.4424], ["O", 0.7099, 0.5887, 0.514], ["O", 0.292, 0.5955, 0.5452], ["O", 0.5131, 0.8307, 0.637], ["O", 0.4386, 0.3752, 0.4298], ["O", 0.0491, 0.9719, 0.5216], ["O", 0.2899, 0.1233, 0.5491], ["O", 0.0211, 0.1632, 0.6852], ["O", 0.0282, 0.9992, 0.7409], ["O", 0.5738, 0.3558, 0.598], ["O", 0.7376, 0.0581, 0.8488], ["Si", 0.7431, 0.5207, 0.9201], ["O", 0.2887, 0.4398, 0.4909], ["Si", 0.2819, 0.1173, 0.5035], ["Ge", 0.7209, 0.4553, 0.7857], ["Ge", 0.2936, 0.7438, 0.5377], ["O", 0.1044, 0.9626, 0.8762], ["O", 0.8304, 0.6266, 0.9177], ["Ge", 0.0657, 0.8825, 0.5589], ["O", 0.7384, 0.7286, 0.454], ["O", 0.3792, 0.7624, 0.9808], ["O", 0.9719, 0.5136, 0.7353], ["O", 0.772, 0.4713, 0.8315], ["O", 0.5528, 0.247, 0.9633], ["O", 0.7545, 0.2574, 0.6345], ["Ge", 0.5697, 0.9301, 0.6686], ["Si", 0.7638, 0.2021, 0.7522], ["O", 0.3786, 0.8162, 0.571], ["O", 0.896, 0.896, 0.4223], ["O", 0.8242, 0.7363, 0.6438], ["O", 0.7818, 0.4354, 0.5711], ["Ge", 0.7163, 0.3119, 0.5897], ["O", 0.3679, 0.3688, 0.9899], ["Si", 0.3536, 0.5605, 0.738], ["O", 0.2781, 0.8962, 0.7402], ["O", 0.1914, 0.1445, 0.6231], ["Ge", 0.3156, 0.6828, 0.9432], ["O", 0.5708, 0.5686, 0.4519], ["O", 0.7133, 0.018, 0.9586], ["Si", 0.1381, 0.9753, 0.8324], ["O", 0.4506, 0.9417, 0.703], ["O", 0.4275, 0.4226, 0.9205], ["Si", 0.0145, 0.1068, 0.7708], ["O", 0.4017, 0.0803, 0.7678], ["O", 0.3708, 0.7585, 0.4964], ["Si", 0.1953, 0.0063, 0.6302], ["Ge", 0.7117, 0.3691, 0.8638], ["Ge", 0.3301, 0.3315, 0.4598], ["O", 0.5612, 0.5013, 0.6525], ["Ge", 0.482, 0.4002, 0.6782], ["Ge", 0.4129, 0.0415, 0.9209], ["Ge", 0.4939, 0.2876, 0.9206], ["O", 0.1068, 0.2077, 0.7579], ["O", 0.5493, 0.9969, 0.906], ["O", 0.7821, 0.505, 0.4489], ["O", 0.7409, 0.8571, 0.8917], ["O", 0.865, 0.8691, 0.9849], ["O", 0.634, 0.5332, 0.8901], ["O", 0.4329, 0.6597, 0.913], ["Si", 0.7352, 0.5626, 0.5577], ["O", 0.0492, 0.6963, 0.6109], ["O", 0.3268, 0.9522, 0.894], ["Ge", 0.9949, 0.7682, 0.8293], ["O", 0.1524, 0.9399, 0.5937], ["O", 0.0092, 0.7307, 0.9474], ["O", 0.8574, 0.3621, 0.5007], ["Ge", 0.1942, 0.903, 0.9109], ["O", 0.0305, 0.5223, 0.915], ["Ge", 0.4023, 0.8123, 0.7306], ["Ge", 0.898, 0.6341, 0.7534], ["Ge", 0.301, 0.4234, 0.6158], ["O", 0.8865, 0.9499, 0.676], ["Si", 0.3977, 0.0276, 0.8108], ["Si", 0.4874, 0.5617, 0.8103], ["Si", 0.5459, 0.4918, 0.6066], ["Ge", 0.7856, 0.2314, 0.5109], ["O", 0.4833, 0.9025, 0.4426], ["O", 0.6619, 0.1282, 0.7728], ["O", 0.2654, 0.143, 0.7034], ["O", 0.2647, 0.031, 0.8239], ["O", 0.811, 0.2796, 0.4346], ["O", 0.1269, 0.9598, 0.667], ["Ge", 0.9051, 0.7333, 0.6027], ["O", 0.5439, 0.6853, 0.8216], ["Si", 0.9705, 0.6467, 0.9135]]}, "definitions": "The barrier for holes is the channel's valence edge less the insulator's, and that for electrons is the insulator's conduction edge less the channel's. By our own rule, the glass's valence edge passes over one filled level for every 20 anions, which in oxides usually puts it 0.2 to 0.7 eV under the highest, and with nitrogen can put it further. Its conduction edge passes over up to as many empty levels that are spread over fewer than ten atoms.", "notes_on_the_results": {"caveats": ["The channel has next to no gap in this calculation, and any that the real one has would lower the barrier for electrons."]}, "run_times": ["r²SCAN and HSE06 on the channel's crystal in our DFT code (8 atoms): 55 s on 16 vCPUs (Intel Xeon).", "melt, quench and vibrations of the glass with PET-MAD, 6 runs (111 atoms): 1,515 to 1,641 s each on 4 vCPUs (AMD EPYC).", "r²SCAN relaxation of the glass in our DFT code, 6 runs (111 atoms): 100 to 684 s each on 16 vCPUs (AMD EPYC).", "levels of the glass in our DFT code, once with HSE06 and twice with dielectric-dependent PBE0, 6 runs (111 atoms): 326 to 715 s each on 16 vCPUs (AMD EPYC, Intel Xeon).", "melt and quench of the insulator on the channel with PET-MAD, 10 runs (254 atoms): 689 to 1,844 s each on 16 vCPUs (AMD EPYC, Intel Xeon).", "r²SCAN relaxation of the stack in our DFT code, 10 runs (254 atoms): 304 to 1,324 s each on 16 vCPUs (AMD EPYC, Intel Xeon)."]}